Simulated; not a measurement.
{"material": "P-6m2 WN(0001) on Fd-3m HfMo₂(111)", "family": "joints between two conductors", "design": {"substrate": "HfMo2", "film": "WN", "fit": 1}, "method": "One abrupt interface between two stoichiometric slabs in vacuum, at 0 K, with the film strained to the substrate. Indices are on the axes of each space group's standard setting. Each crystal was relaxed beforehand in r²SCAN+rVV10 in VASP. The learned potential PET-MAD ranked its faces and endings, and with D3 chose the arrangement, and but for magnetic metals and some other magnets set the film's thinning and inner displacements and each slab's far face, which DFT holds as they are. r²SCAN+rVV10 in our DFT code (PAW, 480 eV, dipole correction) relaxed up to 6 Å on each side of the interface, and the same atoms of each slab alone, for up to three pairs of endings. The values are those of the pair with the highest work of separation less the cost of its two cuts, which is the potential's less what the bare slabs gain in DFT.", "check_against_measurements": {"summary": "The works were compared with published values for 30 pairs. The 6 pairs of solid elements, whose values rest on estimated surface energies, were 0.27 J/m² off (root mean square), but the 24 of a metal on a carbide, nitride or boride, mostly measured as liquid drops and then raised by 28% (the median by which the solid metals' calculated surface energies exceed their liquids' measured surface tensions), were 1.3 J/m² too high on average, and their differences hardly beat predicting none (1.15 against 1.26 J/m²). The work functions of 41 faces, nearly all of elements, were 0.31 eV off, and 0.11 eV too low on average. Works between other compounds, and the distance, are unchecked. About a fifth of the library was added after this comparison: most of its magnets, ordered alloys and semimetals, every crystal of over 24 atoms, and those with Pr, Nd or a noble gas.", "properties": {"work of separation": {"bar": "missed, with an error in a change of 1.18 J/m², against a bar of 0.45 and 1.44 for predicting no change", "least_change_taken_as_resolved": "1.45 J/m²"}, "contact potential": {"bar": "missed, with an error in a change of 0.41 eV, against a bar of 0.30 and 0.82 for predicting no change", "least_change_taken_as_resolved": "0.45 eV"}}}, "warnings": ["Nothing tests how far the two crystals would react in time, or whether this interface could be grown. Other faces, endings or oxygen contents can give very different values."], "caution": "Some of these results are doubtful; see the notes after them.", "substrate": {"formula": "HfMo2", "space_group": "Fd-3m", "lattice_lengths_A": [7.535, 7.535, 7.535], "face": "(111)", "cells_in_the_ending": 1, "outer_planes_before_relaxing": "Mo₃, Hf at 1.6 Å, Mo at 2.2 Å, Hf at 2.7 Å", "on_the_relaxed_bare_face": "each element's outermost atom lies at a depth of 0.0 Å for Mo and 1.5 Å for Hf", "bare_work_function_eV": 4.76}, "film": {"formula": "WN", "space_group": "P-6m2", "lattice_lengths_A": [2.845, 2.845, 2.888], "face": "(0001)", "cells_in_the_ending": 1, "outer_planes_before_relaxing": "W, N at 1.4 Å, W at 2.9 Å", "on_the_relaxed_bare_face": "each element's outermost atom lies at a depth of 0.0 Å for W and 1.4 Å for N", "note": "The lattice lengths are the unstrained crystal's, and the bare levels the strained film's.", "bare_work_function_eV": 5.26}, "fit": "13 cells of WN(0001) on 4 of HfMo₂(111), with [2-750] along [10-1], in 98.3 Å² and 176 atoms; the film is strained by +3.9% and +3.9% in the plane and −2.7% along its normal", "values": {"work_of_separation_J_per_m2": 6.38, "shortest_distance_across_A": 2.51, "contact_potential_eV": 0.5}, "standard_errors": {}, "definitions": {"work_of_separation_J_per_m2": "The energy to part the interface into two relaxed slabs, with the film still strained.", "shortest_distance_across_A": "The shortest distance between an atom of the substrate and one of the film.", "contact_potential_eV": "The film's work function less the substrate's, on the bare faces that join."}, "search": ["the learned potential PET-MAD, with D3's dispersion, relaxed 96 placings of 6 pairs of endings, and has a work of separation of 6.21 J/m² for this one", "HfMo₂ ends, before relaxing and in one cell of its face, in Mo₃, Hf at 1.6 Å, Mo at 2.2 Å, Hf at 2.7 Å", "WN ends, before relaxing and in one cell of its face, in W, N at 1.4 Å, W at 2.9 Å"], "other_endings": ["in the same DFT with HfMo₂ ending in Hf, Mo at 0.5 Å, Hf at 1.1 Å, Mo₃ at 2.7 Å, which ranks 0.71 J/m² behind: contact potential +1.55 eV and work of separation 5.73 J/m², with a bare work function of 3.71 eV for HfMo₂ and W–Mo nearest across (its joined cell's furthest atom, of W, moved 0.63 Å)", "in the same DFT with HfMo₂ ending in Hf, Mo at 0.5 Å, Hf at 1.1 Å, Mo₃ at 2.7 Å and WN ending in N, W at 1.4 Å, N at 2.9 Å, which ranks 1.79 J/m² behind: contact potential +2.85 eV and work of separation 4.62 J/m², with a bare work function of 3.71 eV for HfMo₂, a bare work function of 6.57 eV for WN and N–Mo nearest across (its joined cell's furthest atom, of Hf, moved 0.44 Å)"], "bonding": "shortest distance across 2.51 Å (W–Mo, the film's atom first); contacts within 1.17 times their covalent radii and 0.7 Å of both atoms' shortest: W–Mo 40.7 per nm² at 2.51–3.27 Å, W–Hf 2.0 per nm² at 2.98–3.01 Å", "structure": {"cell_A": [[10.656, 0.0, 0.0], [-5.328, 9.229, 0.0], [0.0, 0.0, 36.0]], "symbols": "Hf Mo Hf Mo Mo Mo Hf Mo Hf Mo Mo Mo Hf Mo Hf Mo Mo Mo Hf Mo Hf Mo Mo Mo Hf Mo Hf Mo Mo Mo Hf Mo Hf Mo Mo Mo Hf Mo Hf Mo Mo Mo Hf Mo Hf Mo Mo Mo Hf Mo Hf Mo Mo Mo Hf Mo Hf Mo Mo Mo Hf Mo Hf Mo Mo Mo Hf Mo Hf Mo Mo Mo N W N W N W N W N W N W N W N W N W N W N W N W N W N W N W N W N W N W N W N W N W N W N W N W N W N W N W N W N W N W N W N W N W N W N W N W N W N W N W N W N W N W N W N W N W N W N W N W N W N W N W N W", "substrate_atoms": 72, "positions_from_the_learned_potential_A": [[2.67, 1.55, 6.53], [0.01, 0.0, 6.95], [0.01, 3.08, 7.47], [4.0, 0.77, 9.07], [1.34, 0.77, 9.07], [2.67, 3.07, 9.07], [0.0, 3.08, 10.69], [2.66, 1.54, 11.22], [-0.0, 0.0, 11.76], [1.34, 2.3, 13.39], [9.32, 2.3, 13.39], [-2.65, 9.23, 13.39], [0.03, 0.0, 15.0], [-0.0, 3.07, 15.5], [2.65, 1.56, 16.12], [-1.4, 3.7, 17.71], [1.25, 3.96, 17.71], [0.14, 1.55, 17.72], [0.0, 6.16, 6.53], [-2.66, 4.62, 6.95], [-2.66, 7.7, 7.47], [1.34, 5.38, 9.07], [-1.33, 5.38, 9.07], [0.0, 7.69, 9.07], [-2.66, 7.69, 10.69], [0.0, 6.15, 11.22], [7.99, 4.61, 11.76], [-1.32, 6.91, 13.4], [-3.99, 6.91, 13.37], [-0.01, 4.62, 13.39], [7.98, 4.59, 14.99], [-2.64, 7.65, 15.53], [-0.02, 6.13, 16.12], [-3.8, 8.39, 17.67], [-1.17, 8.22, 17.75], [-2.69, 5.9, 17.66], [8.0, 1.55, 6.53], [5.34, 0.0, 6.95], [5.34, 3.08, 7.47], [9.33, 0.77, 9.07], [6.67, 0.77, 9.07], [8.0, 3.07, 9.07], [5.33, 3.08, 10.69], [7.99, 1.54, 11.22], [5.33, 0.0, 11.76], [6.66, 2.29, 13.39], [3.99, 2.3, 13.4], [7.99, 0.01, 13.4], [5.33, 0.0, 15.0], [5.28, 3.07, 15.53], [8.01, 1.53, 16.12], [3.8, 3.99, 17.66], [6.5, 3.71, 17.66], [5.04, 1.51, 17.75], [5.33, 6.16, 6.53], [2.67, 4.62, 6.95], [2.67, 7.7, 7.47], [6.67, 5.38, 9.07], [4.0, 5.38, 9.07], [5.33, 7.69, 9.07], [2.67, 7.69, 10.69], [5.33, 6.15, 11.22], [2.66, 4.61, 11.76], [4.0, 6.93, 13.37], [1.32, 6.93, 13.39], [5.32, 4.61, 13.37], [2.65, 4.64, 15.0], [2.68, 7.73, 15.53], [5.33, 6.15, 16.05], [1.45, 8.7, 17.75], [4.22, 8.56, 17.66], [2.63, 6.35, 17.67], [-4.11, 7.32, 29.47], [-4.52, 8.97, 28.41], [-4.11, 7.31, 26.83], [-4.52, 8.97, 25.53], [-4.11, 7.32, 24.17], [-4.53, 8.98, 22.74], [-4.11, 7.36, 21.49], [-4.62, 8.96, 19.97], [3.68, 6.61, 29.47], [3.27, 8.26, 28.41], [3.68, 6.6, 26.83], [3.27, 8.26, 25.53], [3.67, 6.6, 24.16], [3.25, 8.24, 22.76], [3.65, 6.58, 21.49], [3.22, 8.12, 19.98], [5.73, 4.48, 29.47], [5.32, 6.13, 28.41], [5.73, 4.47, 26.83], [5.32, 6.13, 25.53], [5.74, 4.47, 24.16], [5.32, 6.13, 22.69], [5.77, 4.46, 21.49], [5.33, 6.15, 18.94], [0.81, 5.9, 29.47], [0.4, 7.55, 28.41], [0.81, 5.89, 26.83], [0.4, 7.55, 25.53], [0.81, 5.88, 24.13], [0.4, 7.53, 22.73], [0.84, 5.87, 21.39], [0.44, 7.55, 19.92], [2.86, 3.77, 29.47], [2.45, 5.42, 28.41], [2.86, 3.76, 26.83], [2.45, 5.42, 25.53], [2.85, 3.75, 24.13], [2.46, 5.4, 22.74], [2.91, 3.71, 21.38], [2.51, 5.34, 19.97], [4.91, 1.64, 29.47], [4.5, 3.29, 28.41], [4.91, 1.64, 26.83], [4.5, 3.29, 25.53], [4.91, 1.63, 24.14], [4.53, 3.28, 22.75], [4.94, 1.62, 21.44], [4.68, 3.33, 19.97], [-2.06, 5.19, 29.47], [-2.47, 6.84, 28.41], [-2.06, 5.18, 26.83], [-2.47, 6.84, 25.53], [-2.04, 5.19, 24.13], [-2.47, 6.87, 22.75], [-2.03, 5.25, 21.39], [-2.57, 6.98, 19.98], [-0.01, 3.06, 29.47], [-0.42, 4.71, 28.41], [-0.01, 3.06, 26.83], [-0.42, 4.71, 25.53], [-0.01, 3.05, 24.12], [-0.4, 4.68, 22.66], [-0.03, 3.05, 21.38], [-0.53, 5.1, 19.73], [2.04, 0.93, 29.47], [1.63, 2.58, 28.41], [2.04, 0.93, 26.83], [1.63, 2.58, 25.53], [2.03, 0.94, 24.13], [1.59, 2.58, 22.65], [2.01, 0.91, 21.39], [2.05, 2.48, 19.7], [-1.24, 8.03, 29.47], [3.68, 0.45, 28.41], [-1.24, 8.02, 26.83], [3.68, 0.45, 25.53], [-1.24, 8.03, 24.14], [3.67, 0.47, 22.73], [-1.23, 8.05, 21.44], [3.69, 0.44, 19.93], [7.78, 2.35, 29.47], [7.37, 4.0, 28.41], [7.78, 2.35, 26.83], [7.37, 4.0, 25.53], [7.79, 2.35, 24.13], [7.38, 4.02, 22.74], [7.79, 2.39, 21.4], [7.42, 4.11, 19.97], [9.83, 0.22, 29.47], [9.42, 1.87, 28.41], [9.83, 0.22, 26.83], [9.42, 1.87, 25.53], [9.82, 0.23, 24.13], [9.44, 1.91, 22.67], [9.76, 0.2, 21.4], [9.18, 1.6, 19.75], [1.63, 8.74, 29.47], [6.55, 1.16, 28.41], [1.63, 8.73, 26.83], [6.55, 1.16, 25.53], [1.62, 8.73, 24.14], [6.57, 1.17, 22.73], [1.61, 8.73, 21.44], [6.55, 1.19, 19.92]], "relaxed_positions_A": [[2.67, 1.55, 6.53], [0.01, 0.0, 6.95], [0.01, 3.08, 7.47], [4.0, 0.77, 9.07], [1.34, 0.77, 9.07], [2.67, 3.07, 9.07], [0.0, 3.08, 10.69], [2.66, 1.54, 11.22], [0.0, 0.0, 11.76], [1.33, 2.31, 13.39], [9.32, 2.3, 13.4], [-2.66, 9.23, 13.38], [0.01, -0.02, 15.02], [-0.0, 3.1, 15.52], [2.65, 1.56, 16.1], [-1.4, 3.7, 17.74], [1.26, 4.06, 17.76], [0.12, 1.52, 17.73], [0.0, 6.16, 6.53], [-2.66, 4.62, 6.95], [-2.66, 7.7, 7.47], [1.34, 5.38, 9.07], [-1.33, 5.38, 9.07], [0.0, 7.69, 9.07], [-2.66, 7.69, 10.69], [0.0, 6.15, 11.22], [7.99, 4.61, 11.76], [-1.32, 6.91, 13.4], [-4.0, 6.92, 13.38], [0.0, 4.63, 13.39], [7.99, 4.59, 15.03], [-2.64, 7.66, 15.53], [0.02, 6.17, 16.15], [-3.8, 8.35, 17.73], [-1.25, 8.35, 17.74], [-2.6, 5.92, 17.72], [8.0, 1.55, 6.53], [5.34, 0.0, 6.95], [5.34, 3.08, 7.47], [9.33, 0.77, 9.07], [6.67, 0.77, 9.07], [8.0, 3.07, 9.07], [5.33, 3.08, 10.69], [7.99, 1.54, 11.22], [5.33, 0.0, 11.76], [6.67, 2.3, 13.4], [3.99, 2.31, 13.38], [7.99, 0.01, 13.41], [5.32, 0.01, 15.02], [5.3, 3.07, 15.55], [8.0, 1.51, 16.2], [3.86, 3.97, 17.68], [6.54, 3.7, 17.75], [5.1, 1.51, 17.78], [5.33, 6.16, 6.53], [2.67, 4.62, 6.95], [2.67, 7.7, 7.47], [6.67, 5.38, 9.07], [4.0, 5.38, 9.07], [5.33, 7.69, 9.07], [2.67, 7.69, 10.69], [5.33, 6.15, 11.22], [2.66, 4.61, 11.76], [4.0, 6.92, 13.39], [1.34, 6.93, 13.4], [5.33, 4.61, 13.39], [2.66, 4.65, 15.02], [2.69, 7.72, 15.58], [5.35, 6.13, 16.1], [1.36, 8.58, 17.83], [4.2, 8.54, 17.75], [2.72, 6.34, 17.75], [-4.0, 7.23, 29.56], [-4.41, 8.88, 28.5], [-4.0, 7.22, 26.92], [-4.41, 8.88, 25.62], [-4.01, 7.23, 24.24], [-4.39, 8.9, 22.84], [-4.01, 7.27, 21.57], [-4.52, 8.88, 20.08], [3.79, 6.52, 29.56], [3.38, 8.17, 28.5], [3.79, 6.51, 26.92], [3.38, 8.17, 25.62], [3.78, 6.52, 24.23], [3.33, 8.15, 22.84], [3.77, 6.51, 21.56], [3.28, 8.03, 20.08], [5.84, 4.39, 29.56], [5.43, 6.04, 28.5], [5.84, 4.38, 26.92], [5.43, 6.04, 25.62], [5.84, 4.39, 24.25], [5.42, 6.07, 22.78], [5.86, 4.41, 21.58], [5.46, 6.13, 19.11], [0.92, 5.81, 29.56], [0.51, 7.46, 28.5], [0.92, 5.8, 26.92], [0.51, 7.46, 25.62], [0.92, 5.79, 24.21], [0.54, 7.43, 22.82], [0.96, 5.76, 21.45], [0.48, 7.32, 19.93], [2.97, 3.68, 29.56], [2.56, 5.33, 28.5], [2.97, 3.67, 26.92], [2.56, 5.33, 25.62], [2.97, 3.67, 24.24], [2.58, 5.32, 22.84], [3.03, 3.67, 21.56], [2.63, 5.16, 20.04], [5.02, 1.55, 29.56], [4.61, 3.2, 28.5], [5.02, 1.54, 26.92], [4.61, 3.2, 25.62], [5.02, 1.54, 24.22], [4.63, 3.21, 22.85], [5.08, 1.54, 21.48], [4.76, 3.22, 20.07], [-1.95, 5.1, 29.56], [-2.36, 6.75, 28.5], [-1.95, 5.09, 26.92], [-2.36, 6.75, 25.62], [-1.95, 5.1, 24.23], [-2.38, 6.8, 22.85], [-1.96, 5.17, 21.47], [-2.45, 6.86, 20.08], [0.1, 2.97, 29.56], [-0.31, 4.62, 28.5], [0.1, 2.96, 26.92], [-0.31, 4.62, 25.62], [0.09, 2.97, 24.21], [-0.32, 4.62, 22.82], [0.04, 3.0, 21.51], [-0.37, 4.62, 20.03], [2.15, 0.84, 29.56], [1.74, 2.49, 28.5], [2.15, 0.83, 26.92], [1.74, 2.49, 25.62], [2.15, 0.84, 24.23], [1.73, 2.49, 22.74], [2.16, 0.83, 21.48], [2.35, 2.05, 19.02], [-1.13, 7.94, 29.56], [3.79, 0.36, 28.5], [-1.13, 7.93, 26.92], [3.79, 0.36, 25.62], [-1.12, 7.94, 24.24], [3.77, 0.36, 22.83], [-1.1, 7.9, 21.53], [3.92, 0.31, 20.09], [7.89, 2.26, 29.56], [7.48, 3.91, 28.5], [7.89, 2.25, 26.92], [7.48, 3.91, 25.62], [7.89, 2.25, 24.22], [7.47, 3.91, 22.85], [7.88, 2.3, 21.5], [7.47, 4.05, 20.08], [9.93, 0.13, 29.56], [9.53, 1.78, 28.5], [9.94, 0.12, 26.92], [9.53, 1.78, 25.62], [9.93, 0.12, 24.21], [9.52, 1.82, 22.79], [9.85, 0.14, 21.41], [9.34, 1.6, 19.89], [1.74, 8.65, 29.56], [6.66, 1.07, 28.5], [1.74, 8.64, 26.92], [6.66, 1.07, 25.62], [1.73, 8.65, 24.22], [6.67, 1.08, 22.82], [1.67, 8.63, 21.46], [6.71, 1.09, 19.96]], "largest_force_eV_per_A": 0.057}, "notes_on_the_results": {"warnings": ["The joined cell has rearranged, moving an atom of W in WN by 1.2 Å, and another search could end elsewhere.", "The crystals have begun to react or mix, and the values include that. These atoms have lost at least half of their shortest bonds to their own crystal, and are bonded to the other: 2 W of WN (from N to Mo)."]}, "run_times": ["structure search with the learned potential PET-MAD and D3 (176 atoms): 441 s on 16 vCPUs (AMD EPYC).", "r²SCAN+rVV10 relaxation of a slab in our DFT code, 8 runs (72 to 176 atoms): 74 to 3,674 s each on 16 vCPUs (AMD EPYC, Intel Xeon).", "r²SCAN+rVV10 single point of a slab in our DFT code, 3 runs (176 atoms): 220 to 359 s each on 60 vCPUs (AMD EPYC, Intel Xeon).", "r²SCAN+rVV10 single point of a slab in our DFT code, 4 runs (72 to 104 atoms): 83 to 241 s each on 16 vCPUs (AMD EPYC, Intel Xeon)."]}